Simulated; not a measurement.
{"material": "amorphous SiO₂/largely crystalline HfO₂ with an oxide layer of 75% W and 25% Yb", "family": "dipole layers between amorphous silica and largely crystalline hafnia", "design": {"dopant": "W", "codopant": "Yb", "share": 25}, "added_cations_1e14_per_cm2": {"W": 5.44, "Yb": 1.81}, "method": "Learned potentials made this structure. NEP89 quenched the two films, and PET-MAD relaxed them, and then, with every mass set to 25 u, melted the middle of the stack at 5000 K, held it at 3200 K for 4.5 ps, cooled it to 1400 K in 9 ps and then to 100 K, and relaxed it. r²SCAN in VASP at 420 eV (PAW, Γ point, dipole correction) then relaxed it for up to 12 steps, towards 0.12 eV/Å. Atoms tagged 0 stayed where the potentials put them, and those tagged 2 moved as one body. A threshold shift is the vacuum step of a blank, which is the same stack with a layer of HfO₂, less this stack's. The learned potential is poor for open 4f shells, so it melted Lu in place of Yb, and only the DFT relaxation tells the two apart. There Yb is trivalent, with its 4f electrons held in the core, so their levels are left out of the gap. Our DFT code has no PAW file of Eu, Gd or Yb with 4f in the core, so VASP calculated these cells. The undoped ones are our DFT code's.", "check_against_measurements": "This method missed its check: for six elements, differences between mean shifts were 0.32 V off, where 0.25 was allowed and predicting no change gives 0.44. That supports a large change's direction, and not its size. The other quantities are unchecked. No measured shift was compared for W. No measured shift was compared for Yb.", "limits": "There is no silicon channel, gate metal or fixed charge, and the layer was put at the interface by hand. The potentials have no explicit long-range electrostatics. PET-MAD's energies favour large dipoles more than r²SCAN's do, so it probably exaggerates differences between layers. The slab's free faces can set its gap. The melt's height is fixed by an assumed volume for each oxide, which the added thickness mostly repeats.", "note": "This is one small glass. Its step scatters from glass to glass by 0.6 to 1.2 V, depending on the layer, so only the mean of many is a prediction. A state's shares are of its weight inside VASP's PAW spheres, and another division would give other shares.", "zero_of_the_shifts": "The blank only adds HfO₂ to HfO₂, which should shift nothing, yet its vacuum step lies 0.26 ± 0.05 V from that of the stack with no layer, for an unknown cause. So the zero of these shifts is unsure by about that much, and those from the blank were mostly more negative than the measured ones. This layer's mean shift is negative from the blank and positive from the stack with no layer, so the calculation doesn't show which way it moves a threshold.", "threshold_shift_of_all_cells_V": {"mean": -0.183, "standard_error": 0.09, "cells": 126, "mean_from_the_stack_with_no_layer": 0.083}, "r2SCAN": {"vacuum_step_hafnia_less_silica_eV": -1.795, "slab_gap_eV": 2.493, "highest_filled_state_shares": {"O": 0.95, "Si": 0.01, "Hf": 0.0, "W": 0.01, "Yb": 0.03}, "lowest_empty_state_shares": {"O": 0.2, "Si": 0.0, "Hf": 0.1, "W": 0.71, "Yb": 0.0}, "threshold_shift_V": 1.047, "largest_force_left_eV_per_angstrom": 0.206, "dopants": {"W": {"effective_coordination_number": 4.37, "oxygen_bond_angstrom": 1.831, "share_of_its_oxygens_on_Si": 0.04, "share_of_its_oxygens_on_Hf": 0.54}, "Yb": {"effective_coordination_number": 4.69, "oxygen_bond_angstrom": 2.156, "share_of_its_oxygens_on_Si": 0.36, "share_of_its_oxygens_on_Hf": 0.09}}, "Si_O_Si_bridges": 45, "oxygens_on_one_Si": 5, "O_O_bonds": 0}, "structure_from_the_learned_potentials": {"cell_angstrom": [10.5, 10.5, 30.0], "elements": "O Si Si O Si Si O O O O O O O O Si Si O Si O O Si O Si O O O O O O O O O Si Si Si Si O Si O O O O O O O O O Si Si Si O O Si O Si Si Si O O Si O Si O O O O O O O O Si O O O O Hf O Hf Hf O O Hf O O Hf O O O O O O O O O Hf O O O O Hf Hf O Hf Hf Hf O O Hf O Hf O O Hf Hf Hf O Hf O Hf Hf O Hf O O O O O O O O O O O O Hf O O Hf O O Hf Hf O O O W W O Yb O O O O O O O Yb W O O O O O O O O O W W O O O W", "tags": "00111101010010011110101010000111100000111001111110000100010111100000100121211221211121122222111212121221122221222221121211111112212111122221121211111111111111111111111111111", "positions_angstrom": [[3.792, 8.636, 7.556], [7.759, 6.128, 5.823], [9.648, 1.047, 9.287], [5.171, 9.702, 12.169], [0.012, 8.712, 8.831], [1.339, 8.646, 11.733], [2.529, 9.743, 5.627], [4.12, 5.28, 9.756], [0.84, 8.974, 7.43], [9.652, 7.366, 8.797], [9.82, 1.981, 7.959], [0.315, 0.647, 5.939], [0.952, 8.64, 10.137], [5.934, 2.507, 5.533], [5.158, 8.145, 8.298], [5.447, 0.725, 12.858], [8.214, 3.462, 11.809], [3.183, 1.14, 8.993], [3.337, 8.246, 14.851], [5.305, 6.587, 7.915], [0.619, 1.167, 11.857], [7.894, 6.068, 7.434], [4.808, 5.23, 11.26], [7.062, 10.428, 5.487], [4.29, 1.546, 12.138], [6.581, 5.103, 5.375], [7.075, 1.338, 7.685], [5.059, 8.904, 5.25], [7.426, 7.683, 5.414], [5.066, 8.44, 9.88], [0.704, 7.515, 12.628], [6.133, 2.737, 10.022], [7.996, 4.943, 11.188], [0.003, 4.905, 5.962], [1.467, 10.311, 6.712], [2.9, 5.617, 5.756], [6.392, 8.9, 7.555], [5.436, 4.038, 5.84], [3.893, 4.025, 11.905], [4.657, 6.449, 12.281], [8.362, 1.333, 10.229], [0.161, 3.307, 5.809], [8.515, 2.015, 5.636], [6.404, 5.159, 11.013], [1.078, 10.174, 12.27], [0.457, 1.256, 10.225], [2.978, 2.436, 9.934], [8.237, 1.877, 11.771], [6.005, 1.983, 8.716], [7.073, 1.446, 6.067], [10.377, 5.223, 7.561], [4.625, 1.343, 8.264], [3.629, 8.592, 5.92], [8.711, 5.017, 9.692], [6.535, 8.962, 5.916], [9.963, 1.967, 6.339], [4.356, 5.309, 8.18], [1.776, 2.265, 12.233], [9.2, 5.596, 5.241], [3.224, 2.614, 11.551], [3.386, 10.403, 10.024], [4.128, 9.285, 10.904], [9.514, 9.989, 8.88], [1.372, 5.433, 5.288], [4.016, 4.548, 5.169], [2.956, 5.472, 7.382], [5.168, 4.098, 7.456], [2.117, 0.875, 7.786], [9.648, 1.445, 12.497], [3.246, 7.139, 5.349], [9.157, 5.873, 8.414], [6.958, 1.19, 12.546], [4.265, 7.499, 24.831], [4.025, 6.607, 20.457], [0.768, 10.313, 24.786], [8.01, 2.649, 19.411], [1.216, 7.222, 18.034], [0.767, 3.693, 23.296], [4.268, 8.945, 23.309], [1.209, 6.609, 15.476], [6.019, 5.108, 22.814], [4.403, 8.351, 19.192], [7.66, 4.011, 20.98], [4.224, 1.31, 20.898], [4.266, 3.692, 23.298], [3.076, 4.97, 16.537], [6.096, 1.911, 19.365], [6.019, 10.358, 22.824], [0.766, 5.059, 24.771], [7.765, 10.312, 24.785], [7.769, 5.06, 24.771], [2.517, 5.107, 22.815], [9.634, 1.482, 19.15], [7.567, 6.494, 20.783], [6.038, 0.341, 20.775], [7.764, 2.255, 24.827], [0.939, 6.592, 20.713], [7.764, 7.5, 24.829], [2.519, 4.036, 19.228], [6.016, 6.355, 24.401], [7.709, 8.063, 19.396], [4.265, 2.253, 24.829], [0.767, 8.946, 23.311], [2.534, 5.246, 20.773], [0.818, 2.704, 19.406], [2.518, 2.578, 23.014], [9.517, 7.832, 23.019], [7.767, 8.946, 23.31], [9.516, 10.359, 22.829], [5.819, 5.469, 20.533], [6.016, 7.832, 23.018], [2.516, 10.359, 22.826], [9.516, 6.353, 24.401], [9.515, 1.111, 24.41], [2.516, 6.354, 24.401], [5.714, 6.85, 15.579], [9.398, 5.375, 20.706], [0.767, 2.255, 24.826], [9.595, 0.131, 20.728], [6.016, 1.107, 24.408], [3.704, 7.332, 17.484], [2.512, 0.119, 20.718], [2.359, 9.011, 19.363], [6.106, 9.484, 19.318], [0.72, 9.186, 21.19], [7.886, 1.244, 20.98], [9.619, 4.039, 19.298], [9.516, 2.58, 23.015], [4.271, 10.311, 24.783], [2.482, 1.45, 19.138], [4.268, 5.058, 24.771], [4.475, 9.828, 17.277], [0.807, 1.261, 21.003], [6.132, 4.259, 16.023], [4.924, 5.557, 17.075], [9.517, 5.107, 22.813], [6.015, 2.579, 23.015], [7.765, 3.694, 23.296], [2.517, 7.833, 23.019], [4.298, 4.027, 21.143], [4.169, 2.67, 19.297], [2.516, 1.11, 24.409], [7.921, 9.184, 21.107], [0.767, 7.499, 24.83], [7.608, 6.088, 17.065], [2.287, 7.843, 16.247], [7.946, 4.456, 16.288], [6.733, 8.898, 14.587], [4.977, 7.875, 13.667], [1.077, 3.061, 17.268], [1.472, 9.322, 16.47], [5.349, 4.468, 18.79], [8.138, 3.04, 17.369], [8.881, 7.292, 14.987], [8.718, 5.966, 12.165], [6.778, 0.762, 16.756], [10.104, 6.076, 13.677], [7.402, 7.777, 15.814], [5.938, 6.97, 18.902], [7.742, 8.652, 17.325], [10.017, 5.085, 16.72], [8.581, 4.398, 14.66], [4.399, 2.135, 17.218], [0.91, 4.161, 14.577], [2.999, 8.492, 11.723], [4.269, 9.286, 21.108], [5.069, 0.658, 14.463], [0.621, 8.018, 19.495], [1.173, 4.542, 16.253], [0.786, 4.005, 21.174], [9.791, 9.284, 19.128], [9.475, 6.933, 19.368], [5.126, 0.718, 16.381]]}, "structure_after_r2SCAN": {"cell_angstrom": [10.5, 10.5, 30.0], "elements": "O Si Si O Si Si O O O O O O O O Si Si O Si O O Si O Si O O O O O O O O O Si Si Si Si O Si O O O O O O O O O Si Si Si O O Si O Si Si Si O O Si O Si O O O O O O O O Si O O O O Hf O Hf Hf O O Hf O O Hf O O O O O O O O O Hf O O O O Hf Hf O Hf Hf Hf O O Hf O Hf O O Hf Hf Hf O Hf O Hf Hf O Hf O O O O O O O O O O O O Hf O O Hf O O Hf Hf O O O W W O Yb O O O O O O O Yb W O O O O O O O O O W W O O O W", "tags": "00111101010010011110101010000111100000111001111110000100010111100000100121211221211121122222111212121221122221222221121211111112212111122221121211111111111111111111111111111", "positions_angstrom": [[3.792, 8.636, 7.556], [7.759, 6.128, 5.823], [9.651, 1.038, 9.278], [5.196, 9.798, 12.054], [0.011, 8.71, 8.818], [1.367, 8.66, 11.68], [2.529, 9.743, 5.627], [4.082, 5.276, 9.745], [0.84, 8.974, 7.43], [9.657, 7.359, 8.819], [9.82, 1.981, 7.959], [0.315, 0.647, 5.939], [0.998, 8.674, 10.091], [5.934, 2.507, 5.533], [5.158, 8.145, 8.298], [5.45, 0.807, 12.746], [8.282, 3.492, 11.762], [3.169, 1.182, 8.973], [3.207, 8.357, 14.655], [5.305, 6.587, 7.915], [0.612, 1.147, 11.85], [7.894, 6.068, 7.434], [4.765, 5.224, 11.242], [7.062, 10.428, 5.487], [4.306, 1.621, 12.018], [6.581, 5.103, 5.375], [7.075, 1.338, 7.685], [5.059, 8.904, 5.25], [7.426, 7.683, 5.414], [5.065, 8.462, 9.868], [0.733, 7.48, 12.503], [6.129, 2.631, 10.082], [7.945, 4.94, 11.119], [0.003, 4.905, 5.962], [1.467, 10.311, 6.712], [2.9, 5.617, 5.756], [6.392, 8.9, 7.555], [5.436, 4.038, 5.84], [3.794, 4.08, 11.912], [4.667, 6.476, 12.22], [8.376, 1.324, 10.23], [0.161, 3.307, 5.809], [8.515, 2.015, 5.636], [6.344, 5.056, 10.97], [1.064, 10.154, 12.27], [0.46, 1.227, 10.22], [2.941, 2.493, 9.887], [8.26, 1.906, 11.756], [6.015, 1.938, 8.742], [7.073, 1.446, 6.067], [10.377, 5.223, 7.561], [4.625, 1.343, 8.264], [3.629, 8.592, 5.92], [8.677, 4.976, 9.644], [6.535, 8.962, 5.916], [9.963, 1.967, 6.339], [4.356, 5.309, 8.18], [1.772, 2.239, 12.212], [9.2, 5.596, 5.241], [3.182, 2.656, 11.506], [3.348, 10.445, 10.0], [4.13, 9.346, 10.843], [9.507, 9.983, 8.866], [1.372, 5.433, 5.288], [4.016, 4.548, 5.169], [2.956, 5.472, 7.382], [5.168, 4.098, 7.456], [2.117, 0.875, 7.786], [9.652, 1.443, 12.5], [3.246, 7.139, 5.349], [9.157, 5.873, 8.414], [6.974, 1.265, 12.551], [4.167, 7.725, 24.475], [3.921, 6.791, 20.144], [0.669, 10.539, 24.43], [7.91, 2.826, 19.109], [1.144, 7.265, 17.792], [0.669, 3.919, 22.94], [4.169, 9.171, 22.953], [1.091, 6.664, 15.248], [5.921, 5.334, 22.459], [4.322, 8.529, 18.869], [7.571, 4.2, 20.663], [4.11, 1.505, 20.588], [4.168, 3.918, 22.942], [3.001, 5.048, 16.202], [5.981, 2.131, 19.093], [5.921, 10.584, 22.469], [0.668, 5.285, 24.415], [7.666, 10.538, 24.43], [7.671, 5.286, 24.415], [2.419, 5.333, 22.459], [9.534, 1.668, 18.831], [7.471, 6.668, 20.472], [5.928, 0.549, 20.441], [7.666, 2.481, 24.471], [0.826, 6.789, 20.453], [7.666, 7.726, 24.474], [2.409, 4.231, 18.904], [5.918, 6.581, 24.045], [7.605, 8.237, 19.11], [4.167, 2.479, 24.473], [0.669, 9.172, 22.956], [2.424, 5.455, 20.432], [0.712, 2.877, 19.088], [2.419, 2.804, 22.658], [9.419, 8.058, 22.664], [7.668, 9.172, 22.954], [9.417, 10.585, 22.474], [5.708, 5.678, 20.205], [5.918, 8.058, 22.662], [2.418, 10.585, 22.471], [9.418, 6.579, 24.045], [9.417, 1.337, 24.054], [2.418, 6.58, 24.045], [5.636, 6.992, 15.341], [9.287, 5.556, 20.37], [0.668, 2.481, 24.47], [9.496, 0.321, 20.382], [5.918, 1.333, 24.052], [3.62, 7.42, 17.224], [2.417, 0.314, 20.378], [2.258, 9.168, 19.055], [6.025, 9.665, 19.029], [0.618, 9.388, 20.866], [7.79, 1.422, 20.64], [9.508, 4.214, 18.972], [9.418, 2.806, 22.66], [4.172, 10.537, 24.427], [2.387, 1.645, 18.832], [4.17, 5.284, 24.416], [4.29, 9.941, 17.108], [0.707, 1.448, 20.665], [6.002, 4.379, 15.681], [4.808, 5.666, 16.74], [9.419, 5.333, 22.458], [5.917, 2.805, 22.659], [7.667, 3.92, 22.941], [2.419, 8.059, 22.663], [4.186, 4.236, 20.812], [4.058, 2.874, 19.016], [2.418, 1.336, 24.053], [7.854, 9.377, 20.789], [0.668, 7.725, 24.474], [7.512, 6.187, 16.775], [2.14, 7.937, 16.038], [7.829, 4.544, 15.976], [6.664, 9.043, 14.385], [4.867, 7.999, 13.494], [0.987, 3.141, 16.975], [1.305, 9.42, 16.237], [5.234, 4.662, 18.473], [7.973, 3.132, 17.079], [8.836, 7.402, 14.73], [8.6, 6.072, 12.021], [6.658, 0.826, 16.647], [10.032, 6.096, 13.49], [7.356, 7.882, 15.569], [5.858, 7.168, 18.63], [7.706, 8.778, 17.075], [9.897, 5.137, 16.358], [8.461, 4.41, 14.349], [4.29, 2.291, 16.978], [0.867, 4.198, 14.263], [3.038, 8.545, 11.713], [4.164, 9.497, 20.766], [4.98, 0.732, 14.323], [0.534, 8.19, 19.199], [1.096, 4.618, 15.947], [0.687, 4.208, 20.833], [9.733, 9.474, 18.793], [9.37, 7.119, 19.062], [5.011, 0.826, 16.215]]}, "run_times": ["melt and quench of 2 cells with the learned potential PET-MAD, 64 runs (173 atoms): 2,274 to 6,916 s each on 4 vCPUs (AMD EPYC, Intel Xeon).", "r²SCAN relaxation in VASP, 128 runs (173 atoms): 1,358 to 14,206 s each on 16 vCPUs (AMD EPYC, Intel Xeon).", "HSE06 single point in VASP, 4 runs (173 atoms): 2,264 to 3,886 s each on 16 vCPUs (AMD EPYC, Intel Xeon)."]}